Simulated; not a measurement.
{"formula": "Sr2PN3", "space_group": "Cmce", "property": "dielectric response", "method": {"name": "r²SCAN perturbation theory, at 0 K", "program": "dft", "known_error": "In our tests against measurements, in r²SCAN, electronic permittivities of main-group and closed-shell compounds were typically 4% too high (65 crystals), and static ones under 20 were 4% off (85, mostly measured at room temperature)."}, "notes": ["The indices and the reflectance, at normal incidence, hold well below the gap and above the vibrations, and the polarisability is by Clausius and Mossotti's relation. A single permittivity is a mean over directions, and the single index and the reflectance follow from the mean electronic permittivity. The principal indices are listed lowest first, and the birefringence is their spread.", "Tensors have x along a and y in the plane of a and b, and a Born tensor is that of the atom at its site's listed position, with a row for each direction of the field. An element's sites are numbered in the structure's order.", "The listed frequencies are harmonic, at Γ and transverse, with each degenerate set given once. Stability away from Γ wasn't calculated.", "The remaining notes are on the crystal's structure and ground state.", "The gap in r²SCAN is typically 20 to 30% too narrow, by our tests."], "values": {"static_permittivity": 15.1, "electronic_permittivity": 4.76, "ionic_permittivity": 10.3, "refractive_index": 2.18, "principal_refractive_indices": [2.159, 2.178, 2.206], "birefringence": 0.047, "reflectance_below_the_gap": 0.138, "electronic_polarisability_Å3_per_formula_unit": 11.5, "static_permittivity_tensor": [[14.9, 0, 0], [0, 16.3, 0], [0, 0, 14.0]], "electronic_permittivity_tensor": [[4.66, 0, 0], [0, 4.74, 0], [0, 0, 4.87]], "born_charges_e": [{"site": "Sr1", "mean": 2.53, "tensor": [[2.41, 0, 0], [0, 2.62, 0.11], [0, 0.05, 2.56]]}, {"site": "Sr2", "mean": 2.42, "tensor": [[2.32, 0, 0], [0, 2.32, -0.11], [0, -0.11, 2.6]]}, {"site": "P", "mean": 3.64, "tensor": [[4.05, 0, 0], [0, 3.22, 0.34], [0, -0.05, 3.65]]}, {"site": "N1", "mean": -3.04, "tensor": [[-4.06, 0, 1.49], [0, -1.99, 0], [1.11, 0, -3.07]]}, {"site": "N2", "mean": -2.78, "tensor": [[-2.35, 0, 0], [0, -3.41, 0.2], [0, 0.49, -2.56]]}, {"site": "N3", "mean": -2.77, "tensor": [[-2.37, 0, 0], [0, -2.76, 0.53], [0, 0.66, -3.19]]}], "infrared_active_frequencies_cm-1": [71, 126, 137, 147, 148, 161, 179, 183, 212, 251, 265, 282, 318, 366, 428, 450, 482, 516, 540, 570, 607, 781, 813, 890, 905, 945, 979], "permittivity_that_each_adds": [0.27, 1.17, 0.48, 0.42, 0.6, 0.03, 0.78, 0.62, 1.58, 1.47, 0.0, 0.02, 0.24, 0.0, 0.02, 0.0, 1.09, 0.01, 0.42, 0.05, 0.06, 0.32, 0.24, 0.22, 0.08, 0.11, 0.03], "other_optical_frequencies_cm-1": [89, 89, 93, 94, 110, 115, 130, 145, 152, 159, 165, 170, 175, 176, 206, 217, 221, 227, 266, 279, 318, 329, 343, 363, 370, 410, 429, 476, 476, 491, 501, 577, 595, 597, 644, 645, 781, 862, 889, 916, 916, 1001], "highest_polar_longitudinal_frequency_cm-1": 1015}, "structure": {"cell": {"a": 5.358, "b": 10.848, "c": 11.928}, "sites": [["Sr", "8f", 0, 0.0568, 0.1424], ["Sr", "8f", 0, 0.1395, 0.5756], ["P", "8f", 0, 0.2424, 0.3317], ["N", "8e", 0.25, 0.2801, 0.25], ["N", "8f", 0, 0.0946, 0.3591], ["N", "8f", 0, 0.165, 0.9387]], "relaxed_in": "r²SCAN", "starting_structure": "a calculated one from the Alexandria database"}, "ground_state": {"method": "r²SCAN", "program": "dft", "energy_above_hull_meV_per_atom": 0, "magnetic_order": "none"}, "notes_on_the_results": {"notes": ["Of the 10.3 that the ions add to the mean permittivity, 1.58 comes from the vibration at 212 cm⁻¹ (kinetic energy 40% N, 34% Sr and 26% P), 1.47 from that at 251 cm⁻¹ (38% Sr, 37% N and 25% P) and 1.17 from that at 126 cm⁻¹ (84% Sr). The lowest vibration that adds 0.1 or more is at 71 cm⁻¹ (91% Sr), and adds 0.27. The polar vibrations' mean frequency, weighted by what each adds and taken over inverse squares, is 182 cm⁻¹.", "The lowest optical vibration's kinetic energy is 91% Sr, and the highest one's 90% N and 10% P.", "The structure's symmetry forbids piezoelectricity."]}, "run_times": {"this_property": ["r²SCAN DFPT Γ-point phonons, permittivity and Born charges with their ground state (24 atoms, 48 k-points, 192-point k-mesh for the field's response in a reduced basis): 15 min on 16 vCPUs (Intel Xeon)."]}}